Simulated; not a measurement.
{"formula": "MgAg2Au5", "space_group": "I4/mmm", "property": "relaxed structure and formation energy", "method": {"name": "r²SCAN", "program": "dft", "known_error": "On alloys and other crystals with few anions or none in our tests, it missed measured formation enthalpies by 0.05 eV per atom and volumes by 1.5% on average. Its competing phases and elements may have used any of our builds. Put on one zero, their energies agreed within 0.13 meV per atom in nine of ten, but about one magnetic run in fifty ended in another state."}, "notes": ["A learned potential took the relaxation's first steps, and DFT finished it. No distortion of lower symmetry was looked for, except any that an order of spins or orbitals brings, so the crystal may be unstable against one.", "The values with spin–orbit coupling rest on a further run, with no atom moved. All the others leave it out.", "The hull is built from a list of measured and predicted phases of these elements, in the same method. Most of those were relaxed by a learned potential and then loosely by DFT, which in a few left the potential's cell as it was.", "In our tests the cohesive energies of 22 transition metals missed by 0.4 eV per atom on average, and a compound carries its elements' errors in proportion.", "The states at the Fermi level are averaged over about 0.1 eV.", "A label such as Au1 counts that element's sites, in the structure's order.", "The formation energy is relative to hcp Mg, fcc Ag and fcc Au.", "Our list of phases has no other structure of this formula, so none was compared."], "values": {"formation_energy_eV_per_atom": -0.241, "energy_above_hull_meV_per_atom": 2, "cohesive_energy_eV_per_atom": 3.31, "band_gap_eV": 0.0, "states_at_fermi_level_per_eV_per_atom": 0.28, "unenhanced_sommerfeld_coefficient_mJ_per_K2_per_mol_of_atoms": 0.65, "density_g_per_cm3": 14.69, "volume_Å3_per_atom": 17.3, "magnetic_order": "none", "formation_energy_with_spin_orbit_eV_per_atom": -0.246, "band_gap_with_spin_orbit_eV": 0.0, "states_at_fermi_level_with_spin_orbit_per_eV_per_atom": 0.29, "dimensions_of_bonding": 3, "is_polar": false, "nearest_neighbours_Å": {"Ag–Ag": 2.89, "Au–Au": 2.89, "Mg–Au": 2.89}, "neighbours": {"Mg": "12 Au at 2.89 Å [cuboctahedron]", "Ag": "4 Ag at 2.89 Å and 8 Au (4 at 2.91 and 4 at 2.95 Å) [cuboctahedron]", "Au1": "4 Mg at 2.89 Å and 8 Au at 2.89 Å [cuboctahedron]", "Au2": "6 Au at 2.89 Å, 2 Mg at 2.89 Å and 4 Ag (2 at 2.91 and 2 at 2.95 Å) [cuboctahedron]"}, "lowest_mixture_of_other_formulas": [{"formula": "AgAu", "space_group": "P4/mmm", "share_of_atoms": 0.5, "formation_energy_eV_per_atom": -0.079, "structure_is_by_analogy": true}, {"formula": "MgAu3", "space_group": "Cmcm", "share_of_atoms": 0.5, "formation_energy_eV_per_atom": -0.408, "structure_is_from": "the Materials Project"}], "energy_above_that_mixture_meV_per_atom": 2}, "structure": {"cell": {"a": 4.083, "c": 16.605}, "sites": [["Mg", "2a", 0, 0, 0], ["Ag", "4e", 0, 0, 0.2515], ["Au", "2b", 0, 0, 0.5], ["Au", "8g", 0, 0.5, 0.1235]], "relaxed_in": "r²SCAN", "before_relaxation": {"source": "a calculated one from the Alexandria database", "space_group": "I4/mmm", "cell": {"a": 4.128, "c": 16.776}, "sites": [["Mg", "2a", 0, 0, 0], ["Ag", "4e", 0, 0, 0.252], ["Au", "2b", 0, 0, 0.5], ["Au", "8g", 0, 0.5, 0.1232]]}}, "notes_on_the_results": {"notes": ["The relaxed crystal is itself among the listed phases, one from Alexandria.", "No lower state came from starting with parallel spins."]}, "run_times": {"relaxation_and_ground_state": ["The learned potential PET-MAD, first guess at the structure, which DFT may not use (8 atoms): 9 s on 4 vCPUs (Intel Xeon).", "r²SCAN single point, 5 runs (8 atoms): from 9 s (64 k-points, spin-polarised) to 19 s (675 k-points) on 4 vCPUs (Intel Xeon), summing to 61 s.", "r²SCAN relaxation (8 atoms, 243 k-points, 5 steps): 15 s on 4 vCPUs (Intel Xeon).", "r²SCAN single point with band energies (8 atoms, 400 k-points, bands at 157 k-points): 30 s on 4 vCPUs (Intel Xeon).", "r²SCAN single point with density of states (8 atoms, 147 k-points, 1,176-point k-mesh for the density of states): 17 s on 4 vCPUs (Intel Xeon).", "r²SCAN+SOC single point with density of states (8 atoms, 147 k-points, 1,176-point k-mesh for the density of states): 20 s on 16 vCPUs (Intel Xeon).", "Together these used 14 vCPU-minutes."]}}